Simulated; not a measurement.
{"formula": "ZrSiSe", "space_group": "P4/nmm", "property": "optical response and colour of a metal", "method": {"name": "r²SCAN", "program": "dft", "known_error": "In our tests on 21 metals, its reflectance near 633 nm missed the measured one by 4 percentage points in the median, but by 19 to 28 in copper, TiN and AuAl₂, and in an earlier test by 38 in VN."}, "notes": ["The spectrum is that of independent particles, without local fields or spin–orbit coupling. The free electrons' damping isn't calculated, but taken as 0.1 eV. The transitions between bands are smeared by 0.1 eV, and their lifetimes, which would smooth peaks and dips, are left out.", "A reflectance is a flat surface's at normal incidence, and the colour is that of its mirror reflection in daylight. They and ε are means over polarisations. The film is free-standing and has that mean ε, and the sunlight is AM1.5G. The sphere is far smaller than the wavelength, and a value for a range is a mean over photon energy. The dip is the lowest clear local minimum from 390 to 750 nm, and its place is only rough.", "The lowest plasmon is taken as the first energy at which ε₁ rises through zero with an ε₂ under 2, or under 5 if that zero is sharp. The strongest peak of energy loss can lie far higher. Over 8 eV ε₁ often grazes zero, so the plasmon can be many eV wide, and another zero could have counted. Its energy hasn't been tested against measurement."], "values": {"unscreened_plasma_energy_of_free_electrons_eV": 2.24, "least_unscreened_plasma_energy_over_polarisations_eV": 1.17, "polarisation_of_plasmon_and_onset": "across c", "lowest_plasmon_eV": 19.61, "interband_onset_eV": null, "reflectance_percent": {"450 nm": 40, "550 nm": 42, "633 nm": 39, "650 nm": 38}, "permittivity_at_633_nm": {"ε1": 11, "ε2": 11}, "dip_in_reflectance": {"wavelength_nm": 740, "reflectance_percent": 37}, "interband_ε2": {"0.5 eV": 67, "0.75 eV": 29, "1 eV": 17, "1.25 eV": 9.9, "1.5 eV": 8.8, "2 eV": 11, "3 eV": 13, "5 eV": 13}, "colour_CIELAB": {"L*": 71, "a*": -3, "b*": 1, "C*": 3}, "sunlight_absorbed_by_an_opaque_piece_percent": 54, "daylight_through_a_10_nm_film_percent": 32, "width_of_hyperbolic_range_eV": 0.0, "absorption_of_a_small_sphere_in_water_um2_per_um3": {"400 to 700 nm": 11, "700 to 1350 nm": 7.3}, "mean_interband_ε2_from_800_to_2500_nm": 22}, "structure": {"origin_choice": 2, "cell": {"a": 3.595, "c": 8.783}, "sites": [["Zr", "2c", 0.25, 0.25, 0.2459], ["Si", "2a", 0.75, 0.25, 0], ["Se", "2c", 0.25, 0.25, 0.6328]], "relaxed_in": "r²SCAN", "starting_structure": "a measured one from the Crystallography Open Database"}, "ground_state": {"method": "r²SCAN", "program": "dft", "energy_above_hull_meV_per_atom": 0, "magnetic_order": "none"}, "notes_on_the_results": {"notes": ["The free electrons' plasma energy is 2.24 eV (2.6 across c and 1.2 along c). The plasmon is given for light polarised across c, where the crystal conducts best. That polarisation's ε₁ first rises through zero at 1.48 eV, but with an ε₂ of 9.8 that is too damped to count as a plasmon. The lowest zero that is sharp, or has little loss, is the plasmon at 19.61 eV.", "Up to 8 eV, the mean ε₂ of the transitions between bands has local peaks of 16 at 3.4 eV and 15 at 4.7 eV. For light polarised across c, the ε₂ of the transitions between bands is already over 1 at 0.3 eV, the lowest energy that is looked at, so no onset is given. A clear window, in which it stays under 1 just above the plasmon, is looked for only where the plasmon lies under 5 eV.", "At 633 nm, depending on the polarisation, it reflects 37% across c and 42% along c, a contrast of 5 points.", "Between 0.5 and 5 eV, a small sphere of it in water absorbs with its most prominent peak at 1.46 eV, where its cross-section for each volume is 10 μm² per μm³ and ε is −0.54 + 10i for the polarisation that absorbs most. By 5 eV that cross-section has risen further, to 36. The sphere's plasmon needs ε₁ near −3.5 and a small ε₂.", "From 0.3 eV, the lowest energy that is looked at, to 1.48 eV, ε₁ is negative for one polarisation and positive for another, and that is the widest of several such stretches. But to count as hyperbolic it has to be larger in size than ε₂ in both, and no such range is 0.05 eV wide. Within that stretch it comes nearest at 1.08 eV, where ε is −15 + 19i across c and 12 + 5.1i along c."]}, "run_times": {"this_property": ["r²SCAN single point with independent-particle optics (6 atoms, 576 k-points, 44 empty bands): 16 min on 4 vCPUs (Intel Xeon)."]}}